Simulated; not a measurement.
{"formula": "Y3Cu3Sb4", "space_group": "I-43d", "property": "point defect", "of": {"defect": "Sn on Sb's site"}, "method": {"name": "HSE06 supercell at one k-point, with the atoms held where r²SCAN left them after a search in PBEsol, and corrected for its size", "program": "VASP 6.6.1, with our DFT code for the band gap and the permittivities, and pydefect 0.10.1 for the correction"}, "notes": ["Charges from +1 to −1 were calculated, in a supercell of 60 atoms whose images lie 9.6 Å apart. There, at one mean-value k-point, away from Γ, VASP relaxed eight defect structures with PBEsol, and then, with r²SCAN, the best at each charge that the defect held. A relaxation stops, often at its first step in the second functional, once it is predicted to gain under 4 meV more in the first or 8 meV in the second, and that gain is counted. One that runs out of steps may have up to 50 meV left. The size correction (after Kumagai and Oba) uses a static permittivity of 28, from our DFT code's perturbation theory with r²SCAN. That functional gives this crystal a direct gap of only 0.48 eV, so the permittivity is a rough one, from a coarse k-mesh that avoids the points of high symmetry.", "Only the nearest neighbours are listed, so longer bonds may be left out.", "A shallow level's depth isn't the hybrid's own, since the model takes its mass and permittivity from the study in r²SCAN."], "caution": "Some of these results are doubtful; see the notes after them.", "structure": {"cell": {"a": 9.569}, "sites": [["Y", "12a", 0.375, 0, 0.25], ["Cu", "12b", 0.875, 0, 0.25], ["Sb", "16c", 0.0782, 0.0782, 0.0782]], "relaxed_in": "r²SCAN", "starting_structure": "a calculated one from the Materials Project"}, "values": {"host_band_gap_eV": 0.63, "stable_charges": [0, -1], "transition_levels": [{"charges": "0/-1", "above_valence_band_eV": 0.01, "below_conduction_band_eV": 0.61, "kind": "shallow acceptor"}]}, "ground_state": {"method": "r²SCAN", "program": "our DFT code", "energy_above_hull_meV_per_atom": 8, "magnetic_order": "none"}, "notes_on_the_results": {"notes": ["VASP then ran HSE06 on two of the defect's structures and on the perfect cell, with the atoms held. Those are the states that were stable in r²SCAN or might become so, and the hybrid hasn't tested any other charge. The valence-band top is the perfect cell's highest level, moved by r²SCAN's step from its k-point to the true top, and the gap of 0.6 eV is HSE06's by our DFT code. These values leave out spin–orbit coupling, which narrows the ground state's gap by 0.09 eV.", "As the Fermi level rises through the gap, the defect's charge goes from 0 to −1. (0/−1) is shallow: no deeper state of its hole was found, and a hydrogen-like model with a calculated band mass of 0.74 free-electron masses binds it by roughly 0.013 eV. No positive state was found to be stable in the gap.", "Counting from the valence-band top, the study from r²SCAN's energies, in the same gap, has (0/−1) shallow, about 0.013 eV from the valence-band top by a hydrogen-like model.", "At a charge of −1, it has 3 Cu at 2.67 Å and 6 Y at 3.24 to 3.30 Å, where Sb had 3 Cu at 2.65 Å and 6 Y at 3.26 to 3.37 Å.", "In HSE06 some of the charge is in a band at a charge of 0, so that state is left out.", "These further numbers aren't settled. A state at a charge of 0 isn't counted, since some of the charge is in a band. If it is counted, then by HSE06's own states, at 0 and −1, (0/−1) lies 0.11 eV above the valence-band top. The energy of so spread a hole depends on the cell. At its one k-point, the perfect crystal's highest filled level lies 0.15 eV below the valence-band top, and the hole gains up to 0.10 eV by exchange with itself.", "The remaining notes are on the crystal's structure and ground state.", "In r²SCAN, a gap as narrow as this crystal's is often half the real one, or less."], "on_the_method": {"known_error": "Only two deep acceptors' levels were checked, which were 0.06 and 0.13 eV deeper than measured."}}, "run_times": {"this_property": ["Our DFT code, r²SCAN single point (20 atoms, 3×3×3 k-mesh): 8 s on 4 vCPUs (Intel Xeon 6975P-C).", "Our DFT code, HSE06 single point with band energies (20 atoms, 32 k-points, bands at 1 k-point): 2.5 min on 16 vCPUs (AMD EPYC).", "Our DFT code, r²SCAN single point with band energies (20 atoms, 4×4×4 k-mesh, bands at 4 k-points): 22 s on 4 vCPUs (AMD EPYC).", "Our DFT code, r²SCAN DFPT permittivity and Born charges with their ground state (20 atoms, 3×3×3 k-mesh): 4.9 min on 16 vCPUs (AMD EPYC).", "Our DFT code, r²SCAN DFPT Γ-point phonons with their ground state (20 atoms, 3×3×3 k-mesh): 21 min on 16 vCPUs (AMD EPYC).", "pydefect, finite-size charge corrections, 8 runs: 2 to 4 s each on 4 vCPUs, summing to 19 s.", "Its runs, timed or not, include those on the perfect crystal, and the semilocal search for the defect's structures."]}}